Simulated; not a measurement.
{"subject": "Diffusion of one Al adatom on Mo(110) under 1.5% of biaxial tension", "series": ["Adatoms on Mo(110) under 1.5% of biaxial tension, in which the adatom changes", "Al adatoms on Mo(110), under strain, in which the biaxial strain changes"], "substrate": "The cell has Mo₆₄ and one adatom, in 11.05 × 11.05 Å at 109°, and is 22.2 Å high. It was cut from the bcc crystal (a = 3.143 Å in r²SCAN+rVV10), with close-packed rows along x, and its lowest 32 atoms are held. The clean slab was relaxed in each semilocal method, also from one random shake, which found nothing lower by over 0.02 eV. No other reconstruction was tried, whatever the real face does.", "method": {"r²SCAN+rVV10": "Plane-wave PAW in the DFT code, with a cutoff of 450 eV (the middle of a smooth one), 3 × 3 k-points centred on Γ, Gaussian smearing of 0.15 eV extrapolated to zero, and a dipole correction. Sites and saddles were run without spin, unless a test of each found a lower magnetic state. Each site and saddle is converged to 0.03 eV/Å on DFT's own forces, and each saddle's DFT curvature along its path is negative or nearly zero, unless a doubt says otherwise. Forces had an SCF tolerance of 1e-6 eV an atom, which is looser than the default. Each energy had the default, and the program's search for lower electronic states.", "PBEsol": "Converged in the same way at its own lattice constant (-0.4%), with a cutoff of 420 eV. Its points began at r²SCAN+rVV10's, and it had no search of its own for other sites or paths.", "RPBE": "Converged in the same way at its own lattice constant (+1.0%), with a cutoff of 420 eV. Its points began at r²SCAN+rVV10's, and it had no search of its own for other sites or paths.", "search": "The learned potential PET-MAD-S v1.6.0 and then PET-OMAD-S v1.0.0, corrected to this case's 11 r²SCAN+rVV10 points, proposed the structures. From 6 unlike places it found 1 site and traced 2 paths between sites, and 2 exchanges with one surface atom, of which DFT followed the lowest if it came within about 0.6 eV of the hops. Every energy here is DFT's, but which sites a saddle joins, and the stability of each point in other directions, rest on that corrected potential. An exchange that DFT didn't follow can still end far below the adatom's lowest site.", "left_out": "The energies have no zero-point or thermal part, and no spin–orbit coupling. The cell is neutral, and the surface has no defects but those named."}, "known_errors": ["No measurement on a strained, capped, alloyed or partly covered metal was compared. Against 87 measured barriers on flat faces, mostly of metals, r²SCAN+rVV10's median error is 26% (0.08 eV), more often too high than too low, which misses our mark of 20%. Between cases that share an adatom or a substrate and differ by over 0.1 eV, it has the right order in 169 of 186 pairs, with a mean error of 47% of the mean difference. The measurements have errors too, and those of different laboratories sometimes differ severalfold. On the 67 that all three have, the median errors are 25% in r²SCAN+rVV10, 26% in PBEsol and 19% in RPBE.", "Against 26 measured adsorption energies of metal atoms, nearly all on metals, r²SCAN+rVV10's median error is 26% (0.53 eV; always guessing the measured median gives 15%), and it binds too strongly in 21. That misses our mark of 10%.", "A harder search from other starts, begun on another potential, was made for 24 random cases of this sort. It changed none of 31 barriers by over 0.03 eV, and 2 more had a value in only one of the searches. Rearranged structures are only met by chance, and it met one over 0.1 eV below the usual search's lowest in 1 of those cases. In one its lowest site was 1.6 eV (20%) higher.", "In 15 random cases on flat metals, two more layers with a finer k-mesh and more vacuum changed barriers by a mean of 0.01 eV (2% of their mean size) and at most 0.03 eV, and adsorption energies by a mean of 0.04 eV (1% or less of their mean size) and at most 0.14 eV. In 1 case the larger cell gave no barrier. In one more the two cells' lowest sites were unlike structures, 2.8 eV apart.", "In 11 random cases on flat metals, a wider cell changed barriers by a mean of 0.01 eV (3% of their mean size) and at most 0.07 eV, and adsorption energies by a mean of 0.04 eV (1% of their mean size) and at most 0.11 eV. In one more the two cells' lowest sites were unlike structures, 1.1 eV apart."], "meanings": "An adsorption energy is from the clean slab and the free atom, and is negative where the atom binds. A barrier for hopping is the highest saddle on the lowest route that was found from the adatom's lowest site to a copy of it, less that site's energy. A structure counts as rearranged, and not as a site, if an atom of the slab has left its place, or if the adatom lies over 2 Å below where it would touch the slab from above (by covalent radii).", "energies_eV": {"barrier for hopping, in the easiest direction": {"r²SCAN+rVV10": 0.5, "PBEsol": 0.467, "RPBE": 0.444}, "adsorption energy": {"r²SCAN+rVV10": -4.269, "PBEsol": -4.254, "RPBE": -3.577}}, "agreement_between_methods": ["The barrier for hopping spans 0.056 eV among these 3 methods, or 12% of their mean size.", "The adsorption energy spans 0.692 eV among these 3 methods, or 17% of their mean size.", "They agree on the sign of each energy that more than one of them gives."], "rates_per_second": {"about": "At 25, 100, 250 and 400 °C, for crossing one copy of that saddle from the site that its barrier counts from, by transition-state theory with no tunnelling or recrossing. Every method takes r²SCAN+rVV10's prefactors, which treat the adatom alone, on a held slab, as a quantum harmonic oscillator. The prefactors haven't been checked against measurements, and an error of 0.1 eV in a barrier changes a rate 49-fold at 25 °C and 5.6-fold at 400 °C.", "hopping, in the easiest direction": {"prefactor": "4.4e12, 4.3e12, 4.3e12, 4.3e12 (from vibrations of 3.8, 6.6 and 8.9 THz at the site, and 6.0 and 8.7 THz across the saddle)", "r²SCAN+rVV10": "1.5e4, 7.6e5, 6.5e7, 7.7e8", "PBEsol": "5.6e4, 2.1e6, 1.4e8, 1.4e9", "RPBE": "1.4e5, 4.4e6, 2.3e8, 2.0e9", "fastest_over_slowest": "8.8, 5.7, 3.5, 2.6"}}, "routes_in_r²SCAN+rVV10": {"barrier for hopping, in the easiest direction": "Routes of this height span the whole plane. On the corrected potential one of them has 1 move, of 2.8 Å, and advances by (-0.9, 2.6) Å."}, "sites_and_saddles_in_r²SCAN+rVV10": {"lowest site": {"place": "a long bridge (the lattice's own site)", "nearest_neighbours_A": "2 Mo at 2.54, 2 Mo at 2.89", "height_over_the_clean_slab's_outermost_atom_A": 1.9, "most_displaced_atom_of_the_slab": "Mo, by 0.08 Å", "adatom's_Bader_charge_e": 0.55, "adatom's_Hirshfeld_moment_muB": 0.0, "change_in_the_work_function_eV": -0.12, "atoms_around_the_adatom_A": "Al 0.00 0.00 0.00; Mo 0.96 1.36 -1.92; Mo -0.97 -1.36 -1.92; Mo 1.83 -1.29 -1.83; Mo -1.83 1.29 -1.83; Mo 0.00 0.00 -4.01"}, "saddle of the hop": {"energy_over_the_lowest_site_eV": 0.5, "place": "a short bridge", "nearest_neighbours_A": "2 Mo at 2.54", "height_over_the_clean_slab's_outermost_atom_A": 2.0, "most_displaced_atom_of_the_slab": "Mo, by 0.15 Å", "adatom's_Bader_charge_e": 0.56, "adatom's_Hirshfeld_moment_muB": 0.0, "change_in_the_work_function_eV": -0.16, "adatom's_rough_share_of_the_motion_along_the_path": 0.97, "atoms_around_the_adatom_A": "Al 0.00 0.00 0.00; Mo 1.52 0.04 -2.03; Mo -1.52 -0.04 -2.03; Mo -0.43 -2.55 -1.94; Mo 0.43 2.55 -1.94; Mo -2.30 2.59 -1.97; Mo 2.30 -2.59 -1.97"}}, "clean_surface": {"work_function_eV": {"r²SCAN+rVV10": 4.68, "PBEsol": 4.66, "RPBE": 4.38}, "top_layer's_d_band_centre_from_the_Fermi_level_eV": {"r²SCAN+rVV10": {"Mo": -0.2}}}, "free_atom": {"moment_muB": {"r²SCAN+rVV10": 1.0, "PBEsol": 1.0, "RPBE": 1.0}}, "run_times": ["r²SCAN+rVV10 relaxation of a bulk metal in the DFT code (1 atoms): 9 s on 8 vCPUs (AMD EPYC).", "r²SCAN+rVV10 relaxation of a clean slab (64 atoms): 435 s on 16 vCPUs (AMD EPYC).", "search for sites and paths on the learned potential PET-MAD-S v1.6.0 (65 atoms): 206 s on 8 vCPUs (AMD EPYC).", "r²SCAN+rVV10 single points that steer the search in the DFT code (65 atoms): 15 s on one H100.", "search for sites and paths on the learned potential PET-OMAD-S v1.0.0, corrected to the DFT points so far, 2 runs (65 atoms): 112 to 121 s each on 8 vCPUs (Intel Xeon).", "r²SCAN+rVV10 points that settle a minimum, and its search for lower states, in the DFT code (65 atoms): 44 s on one H100.", "r²SCAN+rVV10 points that settle a saddle, and its search for lower states, in the DFT code (65 atoms): 47 s on one H100.", "r²SCAN+rVV10 single point of a clean slab, with the search for lower states, in the DFT code (64 atoms): 434 s on 16 vCPUs (AMD EPYC).", "r²SCAN+rVV10 states of a free atom in the DFT code (1 atoms): 222 s on 8 vCPUs (AMD EPYC).", "r²SCAN+rVV10 single points for the adatom's vibrations in the DFT code, 2 runs (65 atoms): 22 to 28 s each on one H100.", "PBEsol relaxation of a bulk metal in the DFT code (1 atoms): 7 s on 8 vCPUs (AMD EPYC).", "PBEsol relaxation of a clean slab, 2 runs (64 atoms): 27 to 379 s each on 16 vCPUs (AMD EPYC).", "PBEsol single point of a clean slab, with the search for lower states, in the DFT code (64 atoms): 327 s on 16 vCPUs (AMD EPYC).", "PBEsol states of a free atom in the DFT code (1 atoms): 65 s on 8 vCPUs (AMD EPYC).", "PBEsol points that settle a minimum, and its search for lower states, in the DFT code (65 atoms): 25 s on one H100.", "PBEsol points that settle a saddle, and its search for lower states, in the DFT code (65 atoms): 28 s on one H100.", "RPBE relaxation of a bulk metal in the DFT code (1 atoms): 7 s on 8 vCPUs (AMD EPYC).", "RPBE relaxation of a clean slab, 2 runs (64 atoms): 21 to 336 s each on 16 vCPUs (AMD EPYC).", "RPBE single point of a clean slab, with the search for lower states, in the DFT code (64 atoms): 323 s on 16 vCPUs (AMD EPYC).", "RPBE states of a free atom in the DFT code (1 atoms): 41 s on 8 vCPUs (AMD EPYC).", "RPBE points that settle a minimum, and its search for lower states, in the DFT code (65 atoms): 27 s on one H100.", "RPBE points that settle a saddle, and its search for lower states, in the DFT code (65 atoms): 28 s on one H100."]}